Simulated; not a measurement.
{"formula": "SrScIn2", "space_group": "Pmma", "property": "Bader charges", "method": {"name": "r²SCAN, with Bader's analysis of the density", "program": "our DFT code", "known_error": "In our tests on over 100 crystals, our DFT code's and VASP's mean charges of an element differed by 0.01 e in the median, and by about 0.3 e at most, in perchlorates, where our DFT code's match a calculation with all the electrons."}, "notes": ["A Bader charge is not an oxidation state: in a salt it's usually smaller, and in an alloy it also counts how the atoms share the space.", "Our own script averages the atoms' charges, and gives any maximum of the density on a bond between two like atoms of a non-metal or metalloid to those atoms.", "Electrons between the atoms, as in an electride, count as an atom's unless the density has a maximum there."], "structure": {"cell": {"a": 7.403, "b": 3.71, "c": 7.906}, "sites": [["Sr", "2e", 0.25, 0, 0.0176], ["Sc", "2e", 0.25, 0, 0.4697], ["In", "4j", 0.0297, 0.5, 0.7061]], "relaxed_in": "r²SCAN", "starting_structure": "a calculated one from the Alexandria database"}, "values": {"mean_charges_e": {"Sr": 1.24, "Sc": 1.37, "In": -1.3}, "mean_basin_volumes_Å3": {"Sr": 21.4, "Sc": 14.0, "In": 36.6}}, "ground_state": {"method": "r²SCAN", "program": "our DFT code", "energy_above_hull_meV_per_atom": 45, "magnetic_order": "none"}, "run_times": {"this_property": ["Our DFT code, r²SCAN single point with Bader charges (8 atoms, 400 k-points): 52 s on 4 vCPUs (Intel Xeon)."]}}